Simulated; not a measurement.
{"formula": "NaLiHSiB3O8", "space_group": "P2_1/c", "property": "relaxed structure and ground state", "method": {"name": "rev-vdW-DF2", "program": "VASP 6.6.1", "in_general": "The crystal is relaxed with density functional theory in VASP, a plane-wave PAW code, using rev-vdW-DF2, a nonlocal van der Waals functional, with spin. DFT starts from a learned potential's guess (PET-MAD or PET-OMat) where that lies near the starting structure, and from the starting structure too where the guess goes far. A few collinear magnetic orders are tried wherever a moment survives, and the relaxation keeps the starting symmetry unless such an order lowers it. All this is at 0 K, for perfectly ordered crystals, without zero-point energy, spin–orbit coupling or a Hubbard U. VASP gives the energies, forces and stresses, and our own optimiser moves the atoms and the cell, with the stress corrected for the finite cutoff."}, "values": {"volume_Å3_per_atom": 9.94, "density_g_per_cm3": 2.44, "formation_energy_eV_per_atom": -2.442, "band_gap_eV": 5.26, "least_direct_gap_eV": 5.26, "magnetic_order": "none"}, "structure": {"cell": {"a": 6.755, "b": 13.877, "c": 7.683, "beta": 124.11}, "sites": [["Na", "4e", 0.0307, 0.0084, 0.2434], ["Li", "4e", 0.4569, 0.1976, 0.1306], ["H", "4e", 0.3068, 0.6148, 0.047], ["Si", "4e", 0.0451, 0.7475, 0.7073], ["B", "4e", 0.231, 0.151, 0.6847], ["B", "4e", 0.3202, 0.6497, 0.5824], ["B", "4e", 0.4624, 0.0053, 0.7124], ["O", "4e", 0.0245, 0.1526, 0.7069], ["O", "4e", 0.1244, 0.6575, 0.3588], ["O", "4e", 0.1866, 0.223, 0.5238], ["O", "4e", 0.2459, 0.0514, 0.6165], ["O", "4e", 0.2789, 0.7163, 0.7092], ["O", "4e", 0.319, 0.5462, 0.6457], ["O", "4e", 0.4512, 0.172, 0.8847], ["O", "4e", 0.4661, 0.5912, 0.1608]], "relaxed_in": "rev-vdW-DF2", "starting_structure": "a measured one from the Crystallography Open Database", "before_relaxation": {"space_group": "P2_1/c", "cell": {"a": 6.762, "b": 13.802, "c": 7.688, "beta": 124.09}, "sites": [["Na", "4e", 0.0267, 0.0094, 0.2456], ["Li", "4e", 0.462, 0.1995, 0.1383], ["H", "4e", 0.301, 0.6007, 0.064], ["Si", "4e", 0.0378, 0.7461, 0.7048], ["B", "4e", 0.2096, 0.1602, 0.6623], ["B", "4e", 0.308, 0.6507, 0.584], ["B", "4e", 0.471, 0.0022, 0.714], ["O", "4e", 0.0267, 0.1517, 0.7127], ["O", "4e", 0.115, 0.6584, 0.3491], ["O", "4e", 0.1843, 0.2241, 0.5105], ["O", "4e", 0.2543, 0.0506, 0.6239], ["O", "4e", 0.2673, 0.7182, 0.7102], ["O", "4e", 0.3154, 0.544, 0.648], ["O", "4e", 0.4511, 0.1725, 0.8802], ["O", "4e", 0.4701, 0.5949, 0.1638]]}}, "measured": ["Measured at 298 K: a = 6.762 Å, b = 13.802 Å, c = 7.688 Å and β = 124.09° (Whitfield et al., Acta Crystallographica B, 2007; COD 2102838). The relaxed volume is 0.3% larger. In the measured cell, the relaxed fractional coordinates put every atom but H within 0.20 Å of its measured place, and every H within 0.25 Å. A measured place of H is often rough, above all where it was found with X-rays, which hardly see H and put it too near the atom that it is bonded to. One Si atom's 4 nearest O in the measured crystal lie at a mean of 1.59 Å, and in the relaxed one the same atoms lie at a mean of 1.64 Å. Either the calculation or the measurement may be at fault, since published coordinates are often much less sure than the cell."], "notes_on_the_results": {"notes": ["Relaxed NaLiHSiB₃O₈: space group P2_1/c, 60 atoms in the primitive cell, 9.94 Å³ per atom, 2.44 g/cm³", "Neighbours: Na has 6 O at 2.25 to 2.76 Å [2 more O at 3.20 to 3.26 Å]. Li has 4 O at 1.88 to 2.02 Å [LiO₄, with angles of 102, 104, 120 and 122°; 1 more O at 2.68 Å]. H has 1 O at 0.99 Å, and faces 1 O at 2.05 Å (O–H···O 174°). Si has 4 O (2 at 1.63, 1 at 1.64 and 1 at 1.65 Å) [SiO₄ tetrahedron, angles 106 to 114°]. B1 and B2 have 4 O at 1.45 to 1.52 Å. B3 has 3 O (2 at 1.37 and 1 at 1.40 Å). O1 and O2 have 1 B at 1.47 to 1.50 Å, 1 Si at 1.64 to 1.65 Å (B–O–Si 123 to 128°) and 1 Na at 2.25 to 2.33 Å. O3 and O5 have 1 B at 1.48 Å, 1 Si at 1.63 Å (B–O–Si 134°) and 1 Li at 1.88 to 1.91 Å. O4 has 2 B at 1.37 and 1.50 Å (120° apart) and 2 Na at 2.45 and 2.76 Å. O6 has 2 B at 1.37 and 1.52 Å (117° apart) and 2 Na at 2.56 and 2.62 Å. O7 has 2 B at 1.45 Å (120° apart) and 1 Li at 1.90 Å. O8 has 1 H at 0.99 Å, 1 B at 1.40 Å and 1 Li at 2.02 Å. The shortest Li–Si distance is 2.96 Å, Na–B 3.01 Å, Na–Si 3.48 Å, Na–Na 3.53 Å and Si–Si 3.84 Å.", "DFT ends in this structure both from the starting structure and from a learned potential's guess.", "Formation energy: −2.442 eV per atom, from bcc Na (space group Im-3m), bcc Li (space group Im-3m), H₂ molecules, Si (space group Fd-3m), α-rhombohedral B (space group R-3m) and O₂ molecules.", "Magnetism: no moments survive from a start with parallel spins.", "Band gap (rev-vdW-DF2): 5.26 eV, direct, at Γ."]}, "run_times": {"this_calculation": ["The learned potential PET-MAD, first guess at the structure, which DFT may not use (60 atoms): 22 s on 4 vCPUs (AMD EPYC).", "VASP, rev-vdW-DF2 single point, 3 runs (60 atoms): from 4.1 min (8 k-points, spin-polarised, light settings) to 6.3 min (40 k-points) on 32 vCPUs (AMD EPYC), summing to 16 min.", "The learned potential PET-OMat, finite-difference Hessian to precondition DFT's relaxation, 2 runs (60 atoms): 24 to 25 s each on 4 vCPUs (AMD EPYC).", "VASP, rev-vdW-DF2 relaxation, 2 runs (60 atoms): 8.7 min (8 k-points, 4 steps) and 37 min (6 k-points, 13 steps) on 32 vCPUs (AMD EPYC).", "VASP, rev-vdW-DF2 single point with band energies (60 atoms, 18 k-points, bands at 79 k-points): 15 min on 32 vCPUs (AMD EPYC).", "Together these used 41 vCPU-hours."]}}